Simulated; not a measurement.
{"formula": "Ba7H12Cl2", "space_group": "P-6", "property": "elastic stiffness", "method": {"name": "r²SCAN, from the stresses under strains of about 1% with the atoms relaxed, at 0 K", "program": "dft", "known_error": "In our tests of r²SCAN on semiconductors and insulators without moments, the bulk modulus was typically 6% from the measured one (167 crystals), and the shear modulus 4%, mostly too high (57)."}, "notes": ["The constants are the independent ones, in Voigt's notation, with x along a and y in the plane of a and b.", "The first three moduli are a polycrystal's, as Hill's means of Reuss's and Voigt's bounds, and they give the sound speeds and the Debye temperature. The hydrostatic bulk modulus is a single crystal's, in the limit of zero pressure. The minimum conductivity is Cahill's estimate of what vibrations alone would carry in the same solid fully disordered, at high temperature, and isn't the crystal's.", "An elastically stable crystal can still have unstable vibrations.", "The remaining notes are on the crystal's structure and ground state.", "The gap in r²SCAN is typically 20 to 30% too narrow, by our tests."], "structure": {"cell": {"a": 10.667, "c": 4.224}, "sites": [["Ba", "1a", 0, 0, 0], ["Ba", "3j", 0.4125, 0.11, 0], ["Ba", "3k", 0.1191, 0.7166, 0.5], ["H", "3j", 0.12, 0.277, 0], ["H", "3j", 0.4256, 0.3667, 0], ["H", "3k", 0.049, 0.4389, 0.5], ["H", "3k", 0.2165, 0.1105, 0.5], ["Cl", "1c", "1/3", "2/3", 0], ["Cl", "1f", "2/3", "1/3", 0.5]], "relaxed_in": "r²SCAN", "starting_structure": "a calculated one from the Alexandria database"}, "values": {"bulk_modulus_GPa": 32.9, "shear_modulus_GPa": 20.4, "young_modulus_GPa": 50.7, "poisson_ratio": 0.24, "elastically_stable": true, "elastic_constants_GPa": {"C11": 57.5, "C12": 19.1, "C13": 19.6, "C33": 64.9, "C44": 21.1}, "density_g_per_cm3": 4.17, "hydrostatic_bulk_modulus_GPa": 32.8, "bulk_modulus_bounds_GPa": [32.8, 32.9], "shear_modulus_bounds_GPa": [20.4, 20.4], "universal_anisotropy_index": 0.01, "bulk_over_shear_modulus": 1.61, "young_moduli_along_x_y_z_GPa": [48.2, 48.2, 54.9], "linear_compressibilities_along_x_y_z_per_TPa": [10.8, 10.8, 8.9], "longitudinal_sound_speed_km_per_s": 3.8, "transverse_sound_speed_km_per_s": 2.21, "mean_sound_speed_km_per_s": 2.45, "debye_temperature_K": 270, "minimum_lattice_thermal_conductivity_W_per_m_K": 0.62}, "ground_state": {"method": "r²SCAN", "program": "dft", "energy_above_hull_meV_per_atom": 0, "magnetic_order": "none"}, "run_times": {"this_property": ["r²SCAN relaxation in a fixed cell for the elastic constants, 5 runs (21 atoms, 63 k-points): from 8 s (1 step) to 29 s (3 steps) on 16 vCPUs (Intel Xeon), summing to 78 s."]}}